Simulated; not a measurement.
{"formula": "SrCu6Ge2", "space_group": "P4/mmm", "property": "orbital make-up of the electronic states", "method": {"name": "r²SCAN, with Löwdin's projections of the states", "program": "our DFT code", "known_error": "In our tests on 61 crystals, our DFT code and VASP agreed within 0.05 eV on a centre and 1 point on a share nine times in ten, but another choice of orbitals often changes a share by 10 to 60% of itself, and typically moves a centre by 0.1 eV, or by 0.3 for an early metal's d and 0.7 for a metal's p."}, "notes": ["Our DFT code projects the states on free atoms' orbitals, made orthogonal by Löwdin's method, and our own script averages over energy, so counts and shares are approximate.", "A shell's centre is the mean energy of the middle 80% of its filled states, over all its element's atoms, and its marks are the means around their 10% and 90% points. Its count includes its share of the bonds, so a formally empty shell has one too.", "Energies are from the Fermi level, and states are counted down to −12 eV, or −17 for Ge 4s and Ge 4p. A shell may have gaps between its marks, so its centre is a mean and needn't be a level. Weight in a distant band can pull a mark far out, and the centre too.", "Densities of states are of both spins, and are converged to about 5%, except beside narrow peaks and in dips. Those at the Fermi level are averaged over about 0.1 eV, so beside a steep edge they take in its tail.", "The rest of the states lies in shells that aren't named, such as most elements' outer s, or in no orbital, as between the atoms. Most metals' empty p shells aren't projected on, so their neighbours' counts and shares take in part of that weight.", "The empty d shell of Sr is projected on for the shares, and not for the counts.", "The d shell of Sr is wide enough to take in part of the neighbours' states, so its weight at the Fermi level can be too high."], "values": {"filled_shells": {"Cu 3d": {"electrons_per_atom": 9.8, "centre_eV": -3.08, "lower_mark_eV": -4.4, "upper_mark_eV": -1.9}, "Ge 4s": {"electrons_per_atom": 1.6, "centre_eV": -8.82, "lower_mark_eV": -10.6, "upper_mark_eV": -2.9}, "Ge 4p": {"electrons_per_atom": 3.5, "centre_eV": -3.03, "lower_mark_eV": -6.2, "upper_mark_eV": -0.6}}, "states_at_the_fermi_level_per_eV_per_atom": 0.29, "mean_states_per_eV_per_atom_in_ranges_from_the_fermi_level": {"−1.5 to 0 eV": 0.43, "−0.3 to 0 eV": 0.32, "0 to 0.3 eV": 0.29, "0 to 1.5 eV": 0.27}, "shares_at_the_fermi_level_percent": {"Ge 4p": 29, "Cu 3d": 24, "Sr 4d": 12, "Ge 4s": 4, "the rest": 31}, "states_at_the_fermi_level_per_eV_per_atom_of_its_element": {"Sr 4d": 0.31, "Cu 3d": 0.11, "Ge 4s": 0.046, "Ge 4p": 0.39}}, "structure": {"cell": {"a": 4.192, "c": 7.885}, "sites": [["Sr", "1a", 0, 0, 0], ["Cu", "1b", 0, 0, 0.5], ["Cu", "1d", 0.5, 0.5, 0.5], ["Cu", "4i", 0, 0.5, 0.3287], ["Ge", "2h", 0.5, 0.5, 0.1684]], "relaxed_in": "r²SCAN", "starting_structure": "a calculated one from the Alexandria database"}, "ground_state": {"method": "r²SCAN", "program": "our DFT code", "energy_above_hull_meV_per_atom": 52, "magnetic_order": "none"}, "notes_on_the_results": {"notes": ["Within 1.5 eV of the Fermi level the density of states, per eV and atom and averaged over about 0.1 eV, is highest (0.59) at −1.35 eV. Within 1.5 eV of the Fermi level it is lowest (0.24) at the upper end of that range."]}, "run_times": {"this_property": ["Our DFT code, r²SCAN single point with density of states, 2 runs (9 atoms, 405 k-points, 2,304-point k-mesh for the density of states): 17 s each on 16 vCPUs (AMD EPYC).", "Of these, the runs added for the analysis of the shells (methods run: r²SCAN) used 4.5 vCPU-minutes.", "Of these, the runs added for the analysis of the Fermi level (methods run: r²SCAN) used 4.5 vCPU-minutes.", "A calculation may also rest on runs that weren't added for it."]}}